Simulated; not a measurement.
{"title": "On fluorinated β-Ga₂O₃(010), with 11.6 F per nm², one Ga atom takes 1 CH₃COO in exchange for the surface's halide", "sort": "ligand exchange", "process": "A model of a step in thermal atomic layer etching. Materials and reagents are varied systematically, so this pair needn't be a known or workable etch.", "surface": "fluorinated β-Ga₂O₃(010), with 11.6 F per nm². The reacting atom is one of the top Ga atoms, chosen for its bonds to F. It starts with 3 F and 2 O as neighbours, of which no F is terminal.", "notation": "Each energy is that of its equation's right side less the left, so it's negative where energy is released. What isn't in square brackets is a gas.", "series": [{"series": "On fluorides and fluorinated surfaces, a metal atom takes 1 CH₃COO in exchange for the surface's halide", "what_changes": "the surface", "here": "fluorinated β-Ga₂O₃(010), with 11.6 F per nm²"}, {"series": "On fluorinated β-Ga₂O₃(010), with 11.6 F per nm², one Ga atom takes 1 of an anionic ligand in exchange for the surface's halide", "what_changes": "the ligand", "here": "CH₃COO"}, {"series": "On fluorinated β-Ga₂O₃(010), with 11.6 F per nm², one Ga atom takes one CH₃COO after another", "what_changes": "their number", "here": 1}], "method": {"slab": "The slab was cut from the bulk crystal, with 6 planes, of which the lowest 2 are held. Some of the top layer's O were each exchanged for two F, at places that were sought with the learned potential PET-MAD and ranked in r²SCAN+rVV10. Its back has the same ending, which is held too. For this record DFT relaxed all but the 48 held atoms of the slab's 136 (Ga₄₈O₅₆F₃₂), in a periodic cell of 11.59 by 12.21 Å at 104° (1.37 nm²) that is 30 Å high.", "dft": "Plane-wave PAW DFT in our DFT code, with a cutoff of 570 eV (around which the plane waves fade out), the Γ point alone, Gaussian smearing of 0.02 eV and a dipole correction. Each gas is one molecule in a box, at the same cutoff. Structures were converged on r²SCAN+rVV10's own forces, to 0.03 eV/Å unless a doubt says otherwise, by our optimiser, in which a learned potential only chooses the next point. Each energy is then a single point with a search for lower electronic states, magnetic ones included. The values in HSE06-D3(BJ), rev-vdW-DF2, RPBE and ωB97M-V are such single points on r²SCAN+rVV10's structures, and not those methods' own minima or saddles. RPBE has no dispersion term, so can put a state that dispersion binds, as it does a large adsorbed molecule, far too high.", "search": "Each changed surface was searched with the potential PET-MAD-S 1.6, learned from r²SCAN without spin, with D3(BJ) added, in 144 to 624 relaxations from random starts, short hot dynamics, ligands placed anew and hops of anions. Only forms in which every ligand is whole and bonded to the reacting atom, and no other metal atom has moved by over 1.6 Å, were counted. Those counts include a deeper search, from new starts and with more moves of anions, for the surface without its Ga atom and 3 F. The vacancy was also searched without the limit on moves. Molecules' shapes and spins were searched with the learned potential OrbMol-v2. DFT relaxed the lowest one or few of each, and its own lowest is given. A lower form may exist."}, "known_errors": ["This sort missed our check against the temperatures at which chlorosilanes and TiCl₄ begin to etch fluoride powders, which tests only an order. Over 17 cases, the energy of an atom's whole removal from one flat face in r²SCAN+rVV10 put 28 of 38 like pairs (74%) in the measured order, where the mark was 75% and chance gives 50%. Those cases rest on seven slabs, and no other ligand or sort of surface was tested.", "A search with twice the effort and another seed led DFT to a form of one of the changed surfaces over 0.1 eV lower in 11 of 46 repeated cases (by up to 1.33 eV). Those repeats were made without any deeper search. On halides, slabs with 1.5 to 2.1 times the atoms changed 12 cases' energies by 0.076 eV on average (2.1% of their mean size), and by at most 0.22. VASP, on the same structures and where it found the same total moments, changed 26 cases' energies by 0.035 eV on average (1.3% of their mean size), and by at most 0.18. A finer k-mesh changed 24 cases' energies by 0.007 eV on average (0.2% of their mean size), and by at most 0.08.", "With two or more ligands on the atom, one search alone can miss a far lower form. ", "Molecules and crystals passed our check of the changes between like cases, against measured or tabulated enthalpies, which include the vibrations that these energies lack. r²SCAN+rVV10's mean errors, with their shares of the enthalpies' mean size, were 0.17 eV (5%) for 19 sublimations of halides, 0.10 eV (9%) for 13 gaseous dimers and adducts, 0.31 eV (33%) for 9 gas reactions that each exchange two to four F for Cl (half of it from InF₃ alone) and 0.33 eV (35%) for 4 reactions that form gaseous acetylacetonates. In the first two groups its values mostly lie above the enthalpies. On r²SCAN+rVV10's structures the four shares were 4, 8, 50 and 52% in HSE06-D3(BJ); 11, 10, 39 and 46% in rev-vdW-DF2; 43, 42, 41 and 53% in RPBE; 4, 5, 35 and 24% in ωB97M-V.", "Energies are electronic ones, extrapolated to no smearing, with no zero-point, thermal or entropy terms and no spin–orbit coupling. They hold for this slab and coverage, and the slab's size wasn't varied for this case.", "These are differences between minima. No barrier was calculated, nor any decomposition of the ligands, and each gas is the one written molecule, though some would condense or form larger ones."], "values": [{"quantity": "energy to take up the last ligand from its acid", "definition": "[the starting surface] + CH₃COOH → [the surface with 1 CH₃COO on its Ga atom and 1 F fewer] + HF", "eV": {"r²SCAN+rVV10": -1.18, "HSE06-D3(BJ)": -1.16, "rev-vdW-DF2": -1.0, "RPBE": -0.54, "ωB97M-V": -1.19}, "agreement": "The 4 methods with dispersion agree on the sign, and span 0.19 eV, or 16% of r²SCAN+rVV10's value. RPBE, without dispersion, has the same sign as r²SCAN+rVV10."}, {"quantity": "energy for the atom to leave with its ligands", "definition": "[the surface with 1 CH₃COO on its Ga atom and 1 F fewer] → [the surface without its Ga atom and 3 F] + GaF₂(CH₃COO)", "eV": {"r²SCAN+rVV10": 5.56, "HSE06-D3(BJ)": 4.96, "rev-vdW-DF2": 4.49, "RPBE": 2.39, "ωB97M-V": 5.53}, "agreement": "The 4 methods with dispersion agree on the sign, and span 1.07 eV, or 19% of r²SCAN+rVV10's value. RPBE, without dispersion, has the same sign as r²SCAN+rVV10."}, {"quantity": "energy for the atom to leave as its plain halide", "definition": "[the starting surface] → [the surface without its Ga atom and 3 F] + GaF₃", "eV": {"r²SCAN+rVV10": 4.97, "HSE06-D3(BJ)": 4.35, "rev-vdW-DF2": 3.98, "RPBE": 2.21, "ωB97M-V": 4.9}, "agreement": "The 4 methods with dispersion agree on the sign, and span 0.99 eV, or 20% of r²SCAN+rVV10's value. RPBE, without dispersion, has the same sign as r²SCAN+rVV10."}, {"quantity": "energy of the whole removal from this site", "definition": "[the starting surface] + CH₃COOH → [the surface without its Ga atom and 3 F] + GaF₂(CH₃COO) + HF", "eV": {"r²SCAN+rVV10": 4.39, "HSE06-D3(BJ)": 3.8, "rev-vdW-DF2": 3.49, "RPBE": 1.85, "ωB97M-V": 4.35}, "agreement": "The 4 methods with dispersion agree on the sign, and span 0.90 eV, or 21% of r²SCAN+rVV10's value. RPBE, without dispersion, has the same sign as r²SCAN+rVV10."}, {"quantity": "energy of the vacancy's healing", "definition": "[the surface without its Ga atom and 3 F] → [the surface without its Ga atom and 3 F, with its other metal atoms free to change sites]", "eV": {"r²SCAN+rVV10": -1.22, "HSE06-D3(BJ)": -1.05, "rev-vdW-DF2": -0.94, "RPBE": -0.64, "ωB97M-V": -1.12}, "agreement": "The 4 methods with dispersion agree on the sign, and span 0.28 eV, or 23% of r²SCAN+rVV10's value. RPBE, without dispersion, has the same sign as r²SCAN+rVV10."}], "notes": ["The energies of leaving and removal are to the vacancy at the atom's own site. Adding the energy of healing gives them once its neighbours have moved."], "states": {"about": "All of these are r²SCAN+rVV10's, unless a key names another method. An atom's number is its place in the cell, and a bonded neighbour is any atom within about 1.3 times the sum of the covalent radii. A slab's gap and edges are those of the whole thin slab at its k-points, surface states and underside included, so they aren't the material's own. Where a molecule has no bound empty level, its LUMO is a state of its box. The dipole is the whole cell's, and is positive where its positive end is on top. Numbers differ from state to state. Positions are those of the reacting atom, its ligands and their bonded neighbours, or of the atoms around a vacancy, with the vacuum along +z.", "each": [{"state": "the starting surface", "formula": "Ga₄₈O₅₆F₃₂", "bonded_neighbours_Å": {"Ga125": "O102 1.85, O116 1.87, F109 1.93, F131 1.94, F129 1.98"}, "bonds_that_tie_it_to_the_surface_Å": {"Ga125": [1.85, 1.87, 1.93, 1.94, 1.98]}, "bader_charges_e": {"Ga125": 2.11}, "gap_eV": {"r²SCAN+rVV10": 3.34, "HSE06-D3(BJ)": 4.58}, "band_edges_from_the_vacuum_eV": {"r²SCAN+rVV10": {"highest_filled": -8.92, "lowest_empty": -5.59}, "HSE06-D3(BJ)": {"highest_filled": -9.83, "lowest_empty": -5.24}}, "dipole_e_Å": 0.0, "positions_Å": "O102 4.33 -0.01 13.62; F109 5.69 2.14 14.81; O116 2.88 2.11 14.84; Ga125 4.26 0.91 15.23; F129 5.79 0.00 16.08; F131 2.89 0.00 16.27"}, {"state": "the surface with 1 CH₃COO on its Ga atom and 1 F fewer", "formula": "Ga₄₈C₂H₃O₅₈F₃₁", "other_starts_relaxed_by_dft_lie_higher_by_eV": [0.0, 0.0, 0.17], "bonded_neighbours_Å": {"Ga125": "O116 1.91, O102 1.92, O139 1.93, F131 1.99, F109 1.99, F129 2.10"}, "bonds_that_tie_it_to_the_surface_Å": {"Ga125": [1.91, 1.92, 1.99, 1.99, 2.1]}, "ligands'_bonds_to_metal_atoms_Å": ["CH₃COO: O136–Ga118 1.87, O139–Ga125 1.93"], "rise_from_its_starting_place_Å": 0.17, "bader_charges_e": {"Ga125": 2.12, "O136": -1.25, "O139": -1.24, "sum over the ligands": -0.6}, "gap_eV": {"r²SCAN+rVV10": 3.37, "HSE06-D3(BJ)": 4.62}, "band_edges_from_the_vacuum_eV": {"r²SCAN+rVV10": {"highest_filled": -8.09, "lowest_empty": -4.71}, "HSE06-D3(BJ)": {"highest_filled": -8.99, "lowest_empty": -4.37}}, "dipole_e_Å": 0.62, "positions_Å": "O102 4.34 0.05 13.75; F109 5.75 2.18 14.75; O116 2.80 2.12 14.83; Ga118 3.12 3.94 14.82; Ga125 4.26 1.02 15.40; F129 5.93 -0.04 16.10; F131 2.80 -0.01 16.29; O136 3.89 4.11 16.52; C137 4.33 3.20 17.31; C138 4.71 3.69 18.68; O139 4.47 1.98 17.06; H140 5.24 4.63 18.59; H141 3.78 3.89 19.23; H142 5.29 2.94 19.20"}, {"state": "CH₃COOH", "formula": "C₂H₄O₂", "bonded_neighbours_Å": {"H1": "O2 0.97"}, "bader_charges_e": {"H1": 0.59, "O5": -1.23}}, {"state": "HF", "formula": "HF", "bonded_neighbours_Å": {"H1": "F2 0.92"}, "bader_charges_e": {"H1": 0.72, "F2": -0.72}}, {"state": "the surface without its Ga atom and 3 F", "formula": "Ga₄₇O₅₆F₂₉", "other_starts_relaxed_by_dft_lie_higher_by_eV": [0.31], "bonded_neighbours_Å": {"Ga125": "F129 1.74, O103 1.90, O102 1.94, O115 1.96, O113 2.07", "O115": "Ga117 1.78, Ga99 1.89, Ga125 1.96", "O102": "Ga81 1.84, Ga98 1.87, Ga125 1.94", "Ga117": "F131 1.72, F110 1.94, O115 1.78, O90 1.88", "F129": "Ga125 1.74", "F127": "Ga124 1.72", "Ga97": "O112 1.91, O101 1.92, O85 1.93, O105 2.07, O73 2.13, F110 1.94", "Ga124": "F127 1.72, F109 1.87, O114 1.83, O101 1.87"}, "gap_eV": {"r²SCAN+rVV10": 3.19, "HSE06-D3(BJ)": 4.46}, "dipole_e_Å": -0.48, "positions_Å": "Ga97 4.27 13.74 13.60; O102 1.35 11.76 13.66; O115 -0.17 13.72 14.86; Ga117 1.11 14.94 15.05; Ga124 4.48 10.82 15.21; Ga125 -0.06 11.77 14.98; F127 4.19 11.77 16.62; F129 -0.16 11.69 16.72"}, {"state": "GaF₂(CH₃COO)", "formula": "GaC₂H₃O₂F₂", "bonded_neighbours_Å": {"Ga1": "F2 1.73, F3 1.73, O4 1.96, O7 1.96, C5 2.30"}, "bader_charges_e": {"Ga1": 2.04, "F2": -0.71, "F3": -0.71, "O4": -1.22, "O7": -1.22}, "homo_lumo_gap_eV": {"r²SCAN+rVV10": 6.47, "HSE06-D3(BJ)": 7.86}, "positions_Å": "Ga1 8.76 10.70 8.01; F2 8.95 11.55 9.49; F3 9.10 11.50 6.51; O4 7.23 9.48 7.95; C5 8.06 8.51 8.01; C6 7.60 7.10 7.98; O7 9.30 8.82 8.07; H8 8.39 6.43 8.32; H9 7.35 6.85 6.94; H10 6.70 6.99 8.57"}, {"state": "GaF₃", "formula": "GaF₃", "bonded_neighbours_Å": {"Ga1": "F4 1.72, F2 1.72, F3 1.72"}, "bader_charges_e": {"Ga1": 2.07, "F4": -0.69}}, {"state": "the surface without its Ga atom and 3 F, with its other metal atoms free to change sites", "formula": "Ga₄₇O₅₆F₂₉", "other_starts_relaxed_by_dft_lie_higher_by_eV": [0.27, 0.5], "bonded_neighbours_Å": {"Ga124": "O112 1.88, O114 1.89, O102 1.91, O103 1.95, F127 1.94", "O114": "Ga116 1.81, Ga124 1.89, Ga99 1.94", "O102": "Ga81 1.82, Ga98 1.89, Ga124 1.91", "Ga116": "F130 1.72, F126 1.92, O114 1.81, O90 1.85", "F127": "Ga125 1.87, Ga124 1.94", "Ga97": "O85 1.89, O111 1.89, O101 1.93, O105 2.02, O73 2.20, F126 1.94", "Ga98": "O86 1.87, O112 1.88, O102 1.89, O107 1.96, O74 1.98", "Ga125": "F128 1.86, F127 1.87, F110 1.90, F109 1.90, O103 2.02, O104 2.03"}, "gap_eV": {"r²SCAN+rVV10": 3.37, "HSE06-D3(BJ)": 4.61}, "dipole_e_Å": -0.31}]}, "run_times": ["r²SCAN+rVV10 relaxation in our DFT code, with the learned potential PET-MAD choosing the steps, 11 runs (132 to 142 atoms): 33 to 276 s each on 16 vCPUs (AMD EPYC, Intel Xeon).", "r²SCAN+rVV10 single point in our DFT code, with a search for lower electronic states, 11 runs (132 to 142 atoms): 56 to 305 s each on 16 vCPUs (AMD EPYC, Intel Xeon).", "search for low forms with the learned potential PET-MAD and D3(BJ), 3 runs (132 to 142 atoms): 1,802 to 3,575 s each on 16 vCPUs (AMD EPYC, Intel Xeon).", "search for low forms with the learned potential PET-MAD and D3(BJ), 3 runs (132 to 136 atoms): 1,759 to 1,982 s each on 32 vCPUs (AMD EPYC, Intel Xeon).", "rev-vdW-DF2 single point in our DFT code, with a search for lower electronic states, 4 runs (132 to 142 atoms): 44 to 79 s each on 16 vCPUs (AMD EPYC).", "RPBE single point in our DFT code, with a search for lower electronic states, 4 runs (132 to 142 atoms): 32 to 380 s each on 16 vCPUs (AMD EPYC, Intel Xeon).", "HSE06-D3(BJ) single point in our DFT code, with a search for lower electronic states, 3 runs (132 to 136 atoms): 14 to 20 s each on one H200.", "ωB97M-V single point in our DFT code, with a search for lower electronic states, 3 runs (132 to 136 atoms): 28 to 46 s each on one H200.", "HSE06-D3(BJ) single point in our DFT code, with a search for lower electronic states (142 atoms): 20 s on one H100.", "ωB97M-V single point in our DFT code, with a search for lower electronic states (142 atoms): 45 s on one H100.", "search for a molecule's low forms with the learned potential OrbMol-v2, 4 runs (2 to 10 atoms): 14 to 21 s each on 8 vCPUs (AMD EPYC, Intel Xeon).", "r²SCAN+rVV10 relaxation of a molecule in our DFT code, with the learned potential OrbMol-v2 choosing the steps, 4 runs (2 to 10 atoms): 12 to 29 s each on 16 vCPUs (AMD EPYC).", "r²SCAN+rVV10 single point of a molecule in our DFT code, with a search for lower electronic states, 4 runs (2 to 10 atoms): 29 to 101 s each on 8 vCPUs (AMD EPYC).", "rev-vdW-DF2 single point of a molecule in our DFT code, with a search for lower electronic states, 4 runs (2 to 10 atoms): 18 to 109 s each on 8 vCPUs (AMD EPYC, Intel Xeon).", "RPBE single point of a molecule in our DFT code, with a search for lower electronic states, 4 runs (2 to 10 atoms): 9 to 52 s each on 8 vCPUs (AMD EPYC).", "HSE06-D3(BJ) single point of a molecule in our DFT code, with a search for lower electronic states, 3 runs (2 to 8 atoms): 19 to 28 s each on 8 vCPUs (AMD EPYC).", "ωB97M-V single point of a molecule in our DFT code, with a search for lower electronic states, 3 runs (2 to 8 atoms): 61 to 117 s each on 8 vCPUs (AMD EPYC).", "HSE06-D3(BJ) single point of a molecule in our DFT code, with a search for lower electronic states (10 atoms): 52 s on 16 vCPUs (Intel Xeon).", "ωB97M-V single point of a molecule in our DFT code, with a search for lower electronic states (10 atoms): 167 s on 16 vCPUs (Intel Xeon)."]}